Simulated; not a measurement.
{"formula": "PdS", "space_group": "P4_2/m", "property": "point defect", "of": {"defect": "Pd vacancy", "site": ["Pd", "4j", 0.4681, 0.2573, 0]}, "method": {"name": "HSE06 supercell at one k-point, with the atoms held where r²SCAN left them after a search in PBEsol, and corrected for its size", "program": "VASP 6.6.1, with our DFT code for the band gap and the permittivities, our DFT code for the step to the valence-band top, and pydefect 0.10.1 for the correction", "known_error": "This sort of defect wasn't checked systematically, but donors' levels deeper than 0.1 eV were 0.3 eV from measured ones on average, and anion vacancies' 0.5 eV. Any check of this hybrid's levels against measurement, here or in the notes, used r²SCAN's step from the supercell's highest filled level to the valence-band top. None was repeated with the hybrid's own step, which is used here. That step is calculated in our DFT code, and is taken to be the same in VASP."}, "notes": ["Charges from +2 to −2 were calculated, in a supercell of 64 atoms whose images lie 11.3 Å apart. There, at one mean-value k-point, away from Γ, VASP relaxed 30 defect structures with PBEsol, and then, with r²SCAN, the best at each charge that the defect held. A relaxation stops, often at its first step in the second functional, once it is predicted to gain under 4 meV more in the first or 8 meV in the second, and that gain is counted. One that runs out of steps may have up to 50 meV left. The size correction (after Kumagai and Oba) uses a static permittivity of 18 to 20 by axis, from our DFT code's perturbation theory with r²SCAN. That functional gives this crystal a direct gap of only 0.29 eV, so the permittivity is a rough one, from a coarse k-mesh that avoids the points of high symmetry. Of three sites it is on the one that is lowest at a charge of −2, by 0.14 and 0.59 eV in PBEsol. Its other charges were started only there, and on another site its levels may differ.", "Only the nearest neighbours are listed, so longer bonds may be left out."], "caution": "Some of these results are doubtful; see the notes after them.", "values": {"host_band_gap_eV": 0.85, "stable_charges": [2, 0, -1, -2], "further_charges_may_be_stable": true, "transition_levels": [{"charges": "+2/0", "above_valence_band_eV": 0.23, "below_conduction_band_eV": 0.62}, {"charges": "0/-1", "above_valence_band_eV": 0.45, "below_conduction_band_eV": 0.4}, {"charges": "-1/-2", "above_valence_band_eV": 0.61, "below_conduction_band_eV": 0.24}]}, "structure": {"cell": {"a": 6.474, "c": 6.636}, "sites": [["Pd", "2c", 0, 0.5, 0], ["Pd", "2e", 0, 0, 0.25], ["Pd", "4j", 0.4681, 0.2573, 0], ["S", "8k", 0.193, 0.3079, 0.2287]], "relaxed_in": "r²SCAN", "starting_structure": "a measured one from the Crystallography Open Database"}, "ground_state": {"method": "r²SCAN", "program": "our DFT code", "energy_above_hull_meV_per_atom": 0, "magnetic_order": "none"}, "notes_on_the_results": {"notes": ["VASP then ran HSE06 on four of the defect's structures and on the perfect cell, with the atoms held. Those are the states that were stable in r²SCAN or might become so, and the hybrid hasn't tested any other charge. The valence-band top is the perfect cell's highest level, moved by HSE06's own step from its k-point to the true top, and the gap of 0.9 eV is HSE06's by our DFT code. The step from the perfect cell's highest filled level to the valence-band top is 0.13 eV, by two HSE06 runs in our DFT code on r²SCAN's structures: the perfect supercell at its one k-point, and the crystal's own cell on a k-mesh. Having only one k-point shifts that level, usually downwards through the exact exchange, and counting the step from it cancels that error.", "A hybrid can put a charge's structures and spins in another order than r²SCAN does, and tends to favour bonds between anions. So any other one that r²SCAN had relaxed was to be repeated too, if by r²SCAN's differences of energy it would come within 0.2 eV of being stable in HSE06, or within 0.8 eV where it has more such bonds than r²SCAN's choice. That added one run, at a charge of +2, but that changes none of the stable states.", "As the Fermi level rises through the gap, the defect's charge goes from +2 to 0, then −1, then −2. (+2/0) lies 0.23 eV above the valence-band top and 0.62 eV below the conduction-band bottom. It takes more than one electron at once, and there the charge +1 lies at most 0.23 eV higher (which is what a free hole adds to the charge of 0), so the size of any negative U isn't known. (0/−1) lies 0.45 eV above the valence-band top and 0.40 eV below the conduction-band bottom. (−1/−2) lies 0.61 eV above the valence-band top and 0.24 eV below the conduction-band bottom.", "At a charge of −2, its 4 nearest S (at first 2.36 Å away) move by under 0.05 Å on average. At a charge of −1, with one unpaired electron and 54% of the atoms' spin on two S and one Pd, its 4 nearest S (at first 2.36 Å away) move about 0.05 Å outwards. At a charge of 0, one S atom nearby moves 1.0 Å towards the site, and then has 1 S at 2.23 Å and 2 Pd at 2.35 to 2.42 Å. At a charge of +2, one S atom nearby moves 1.0 Å, and then has 1 S at 2.23 Å and 2 Pd at 2.34 to 2.39 Å, while one other S atom moves 0.9 Å, and 4 atoms have between them formed 2 S–S bonds of 2.23 to 2.26 Å.", "At a charge of 0 or above, the vacancy's holes can bond the anions around it in many ways. So further starting structures brought those anions together, or moved one towards the empty site. The most promising new structures, if any, were also relaxed in r²SCAN, and count where it finds them clearly lower. A still lower one isn't ruled out. That near the valence-band top, and at so high a charge, (+2/0) may not lie in the gap at all, given the error of the correction for the cell's size. That near the conduction-band bottom, and at so high a charge, (−1/−2) may not lie in the gap at all, given the error of the correction for the cell's size.", "The charge −1 is stable by only 0.08 eV, which is within this method's error, so it may not be stable at all.", "The remaining notes are on the crystal's structure and ground state.", "In r²SCAN, a gap as narrow as this crystal's is often half the real one, or less."]}, "run_times": {"this_property": ["Our DFT code, r²SCAN single point (16 atoms, 36 k-points): 7 s on 4 vCPUs (Intel Xeon 6975P-C).", "Our DFT code, HSE06 single point with band energies (16 atoms, 54 k-points, bands at 4 k-points): 82 s on 16 vCPUs (AMD EPYC).", "Our DFT code, HSE06 single point (16 atoms, 54 k-points): 77 s on 16 vCPUs (Intel Xeon).", "Our DFT code, r²SCAN single point with band energies (16 atoms, 5×5×5 k-mesh, bands at 4 k-points): 16 s on 4 vCPUs (Intel Xeon Platinum 8488C).", "Our DFT code, r²SCAN DFPT permittivity and Born charges with their ground state (16 atoms, 32 k-points): 11 min on 4 vCPUs (Intel Xeon Platinum 8488C).", "Our DFT code, r²SCAN DFPT Γ-point phonons with their ground state (16 atoms, 32 k-points): 68 min on 4 vCPUs (Intel Xeon Platinum 8259CL).", "pydefect, finite-size charge corrections, 29 runs: 2 to 3 s each on 4 vCPUs, summing to 70 s.", "Our DFT code, HSE06 single point of the perfect supercell for the step to the valence-band top (64 atoms, 1 k-point): 34 s on 16 vCPUs (Intel Xeon).", "Our DFT code, HSE06 single point with band edges for the step to the valence-band top (16 atoms, 64 k-points): 33 s on 16 vCPUs (Intel Xeon).", "Its runs, timed or not, include those on the perfect crystal, and the semilocal search for the defect's structures."]}}